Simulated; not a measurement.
{"formula": "KNbSiO5", "space_group": "C2/c", "property": "band gap", "method": {"name": "HSE06, without phonons or spin–orbit coupling, but for the values that name the coupling", "program": "dft"}, "notes": ["HSE06's band edges were sought on its k-mesh, at points where the ground state's bands lie at or near their edges, and where its own levels pointed to a narrower gap. So a place that symmetry doesn't fix is usually taken from those bands, and is only rough.", "Coordinates of k are in the reciprocal axes of the conventional cell."], "structure": {"cell": {"a": 6.931, "b": 9.022, "c": 7.438, "beta": 115.94}, "sites": [["K", "4e", 0, 0.3314, 0.25], ["Nb", "4a", 0, 0, 0], ["Si", "4e", 0, 0.6874, 0.25], ["O", "4e", 0, 0.0575, 0.25], ["O", "8f", 0.0801, 0.2059, 0.6165], ["O", "8f", 0.1971, 0.4222, 0.8918]], "relaxed_in": "r²SCAN", "starting_structure": "a calculated one from the Alexandria database"}, "values": {"band_gap_eV": 4.29, "gap_type": "indirect", "valence_top_at": "near k = (0.46, 0, −0.13)", "conduction_bottom_at": "zone-boundary point k = (0.5, 0.5, 0)", "least_direct_gap_eV": 4.36, "least_direct_gap_at": "near k = (0.42, 0.08, −0.01)", "band_gap_with_spin_orbit_eV": 4.28}, "ground_state": {"method": "r²SCAN", "program": "dft", "energy_above_hull_meV_per_atom": 62, "band_gap_eV": 3.28, "magnetic_order": "none"}, "notes_on_the_results": {"notes": ["The gap with spin–orbit coupling is HSE06's, less the 0.01 eV that the coupling takes from the gap in r²SCAN on this structure."], "on_the_method": {"known_error": "In our tests on 35 oxides of early transition metals to which it gave over 4 eV, HSE06's gap was always wider than the measured one, mostly an edge of absorption, by 1.0 eV on average."}}, "run_times": {"this_property": ["HSE06 single point with band energies (16 atoms, 30 k-points, bands at 7 k-points): 19 s on 16 vCPUs (Intel Xeon).", "r²SCAN+SOC single point with band energies (16 atoms, 48 k-points, with a search for the band edges over many further k-points): 13 s on 16 vCPUs (Intel Xeon).", "Together these used 8.5 vCPU-minutes.", "Of these, the runs added for a study of the band edges with spin–orbit coupling (methods run: r²SCAN+SOC) used 3.5 vCPU-minutes.", "A calculation may also rest on runs that weren't added for it."]}}